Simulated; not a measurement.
{"property": "hyperfine couplings of a paramagnetic defect, as ESR and ENDOR would see them", "host": "4H-SiC", "formula": "SiC", "defect": "F on a site of C", "symbol": "F_C", "charge": 2, "spin_S": "1/2", "lies_on": "the quasi-cubic site of C", "method": "Every coupling is calculated by DFT, and not measured, in the plane-wave PAW program VASP 6.6.1 (a patched build), with the tensors as in Szász, Hornos, Marsman and Gali (Phys. Rev. B 88, 075202). Each is under its method's name: the screened hybrid HSE06; DD-PBE0, an unscreened hybrid with a share of 1/ε∞ = 0.151 of exact exchange (with ε∞ from r²SCAN in our DFT code); the meta-GGA r²SCAN; or the GGA PBEsol. With less exact exchange a trapped carrier tends to spread further. The cell has 160 sites, on r²SCAN's lattice from our DFT code, with the Γ point alone, a cutoff of 400 eV and the PAW files C, F and Si_GW. The starting structure and the spin came from an earlier search over sites, shapes and spins, in r²SCAN and HSE06 in our DFT code. HSE06 relaxed it at that spin, aiming at forces under 0.05 eV/Å. Each method was then made self-consistent at that one structure and spin, from HSE06's orbitals. To show the one k-point's error, which is probably smaller in the hybrids, PBEsol was also run on a 2×2×2 Monkhorst–Pack mesh. The contact term includes VASP's perturbative term for the core's polarisation at C and F, which VASP finds with a GGA's potential in every method. It leaves out the frozen core's polarisation at Si. The calculation is scalar-relativistic, with no spin–orbit coupling, and so has no g shift and no orbital term. It has no vibrations either. Nuclear spins, moments and abundances are from EasySpin's table, after Stone (IAEA INDC(NDS)-0658 and 0650).", "lab_check": "For nuclei other than transition-metal guests' own, the method passed its check against 73 measured couplings of 45 centres: HSE06's median error in a coupling's size was 7%, with 65 within 30%. DD-PBE0's was 7%, r²SCAN's 10% and PBEsol's 19%. HSE06's median error in 16 measured quadrupole couplings' sizes was 8%, and 58 of 71 centres had the point group of their source's model. Signs weren't checked, and many of the measured values were read from abstracts or from others' tables. Another 8 measured centres have no finished calculation.", "known_error": "In tests in HSE06 on a few centres, the largest coupling of the atom with the most spin changed by up to 7% in a cell twice as large (5 centres, in SiC, AlN, Si₃N₄ and HfO₂), by up to 3% with a higher cutoff and finer grids (9 centres), and by under 1% when relaxed further (10). In the first two of those tests, weaker couplings changed by up to 11% and 6%. All of those were at the Γ point. For five more centres in smaller cells of InGaZnO₄, In₂O₃ and ZnO, three of them at a mean-value point, the higher cutoff and finer grids changed none by over 4%. In narrower gaps the spin reaches further, and the errors are larger: for Se⁺ in Si, in PBEsol, 512 sites on a mesh changed the nearest Si's coupling by about 20%, and a weaker one by over a factor of two. Each PAW file was tested on a few small radicals or free ions, against all-electron X2C in PySCF in the same functional, with the coupling's operator by our own code. Each isotope below has VASP's error in a for the worst test with s-like spin, and for the worst with pure p or d spin, whose a comes from polarisation alone, where there was such a test. Those errors are percentages of the all-electron HSE06 value, and a positive one lies on the side away from zero. With p or d spin, much of r²SCAN's and PBEsol's difference from HSE06 in a is this error in the core's treatment, so b and the atoms' spins compare the functionals more fairly. The field gradients weren't tested in that way. Quadrupole couplings of B, Zn, Ga, Ge and In may be somewhat off. Searching 61 defects again, with three times the random moves, found a lower state at 7 of their 183 stable charges (4%).", "definitions": "Couplings are for H = S·A·I, with the state's whole spin S, and include the sign of the isotope's magnetic moment. The isotropic part a is the contact term. The axial part b is half of the dipolar principal value of largest size, so an axial tensor has a + 2b along its axis and a − b across it. At g = 2, 28.0 MHz splits a line by 1 mT. Vzz is the electric field gradient's principal value of largest size, and η is |Vxx − Vyy|/|Vzz|. In the methods other than HSE06, b and Vzz are from the principal values whose axes lie nearest to HSE06's. An atom's spin is the net spin, in electrons, of all the space that is nearer to it than to any other atom, so a vacancy's is shared among its neighbours. The parts by angular momentum are those within its PAW sphere, which misses much of a diffuse orbital and can take in some of a neighbour's. Places are in Å from the defect's middle. They and the axes are in the Cartesian frame of the primitive cell below. A small v is a vacancy.", "notes": ["In the search this charge was never the lowest, at any Fermi level in the gap, so it would be seen only out of equilibrium, as after light or irradiation."], "structure_in_HSE06": {"in_words": "One F lies 0.51 Å from a 4-fold site of C, with 2 Si at 1.87 to 1.90 Å.", "atoms_as_element_x_y_z_spin": ["F 0.00 0.00 0.00 0.12", "Si -1.39 0.80 0.96 0.04", "Si 0.31 -0.18 -1.86 0.02", "Si 0.38 -2.24 1.05 0.23", "Si 2.13 0.78 1.05 0.23"]}, "spin_on_all_atoms_by_element": {"HSE06": {"C": 0.2, "F": 0.12, "Si": 0.68}, "DD-PBE0": {"C": 0.2, "F": 0.12, "Si": 0.68}, "r²SCAN": {"C": 0.18, "F": 0.12, "Si": 0.7}, "PBEsol": {"C": 0.23, "F": 0.11, "Si": 0.66}, "PBEsol on the mesh": {"C": 0.24, "F": 0.11, "Si": 0.65}}, "isotopes": {"¹⁹F": {"I": "1/2", "γ/2π_MHz/T": 40.078, "natural_abundance_percent": 100.0, "tests_on_radicals": {"with s-like spin": {"all_electron_a_in_HSE06_MHz": 999, "VASP's_error_percent": {"HSE06": -1, "r²SCAN": 7, "PBEsol": 0}}, "with pure p spin": {"all_electron_a_in_HSE06_MHz": 153, "VASP's_error_percent": {"HSE06": 32, "r²SCAN": 205, "PBEsol": 59}}, "VASP's_error_in_b_in_HSE06_percent": 1}}, "²⁹Si": {"I": "1/2", "γ/2π_MHz/T": -8.465, "natural_abundance_percent": 4.6832, "tests_on_radicals": {"with s-like spin": {"all_electron_a_in_HSE06_MHz": -416, "VASP's_error_percent": {"HSE06": 1, "r²SCAN": -5, "PBEsol": 2}}, "with pure p spin": {"all_electron_a_in_HSE06_MHz": -145, "VASP's_error_percent": {"HSE06": 3, "r²SCAN": -15, "PBEsol": 8}}, "VASP's_error_in_b_in_HSE06_percent": -1}}, "¹³C": {"I": "1/2", "γ/2π_MHz/T": 10.708, "natural_abundance_percent": 1.07, "tests_on_radicals": {"with s-like spin": {"all_electron_a_in_HSE06_MHz": 288, "VASP's_error_percent": {"HSE06": 1, "r²SCAN": 9, "PBEsol": 5}}, "with pure p spin": {"all_electron_a_in_HSE06_MHz": 83.2, "VASP's_error_percent": {"HSE06": 5, "r²SCAN": 40, "PBEsol": 19}}, "VASP's_error_in_b_in_HSE06_percent": 3}}}, "about_the_shells": "No symmetry was imposed on the runs. The approximate point group has those of the crystal's operations that keep the nearby atoms within 0.07 Å (0.2 Å in a flexible network, if its bonds match), and the main spins and their couplings within 15%, in HSE06 or on a mesh if one was run. Spins and tensors are averaged over it, since the supercell and its k-point often have less symmetry than the defect. Where they split like nuclei by more than that, the group found is too low. A shell is the nuclei of one element that lie about as far from the defect's middle and whose principal values match within about 5% of the largest, by symmetry or by chance. Its values are their mean, and its place, neighbours and axis are those of one of them. Only the defect's own atoms, those with the most spin and the most strongly coupled are given, and none that lies nearly as close to the defect's image in the next cell. The values are for one frozen structure, whose spin can be gathered on fewer atoms than ESR finds. A real centre that hops or tunnels between like distortions shows their average, and one on another of the host's sites may differ.", "approximate_point_group": "Cs", "shells": [{"nucleus": "¹⁹F", "count": 1, "role": "the defect's own", "place_Å": "0.00 0.00 0.00", "from_the_nearest_atom_with_the_most_spin_Å": 2.5, "neighbours": "2 Si at 1.87 to 1.90 Å", "spin_on_each_atom": {"HSE06": 0.122, "DD-PBE0": 0.119, "r²SCAN": 0.119, "PBEsol": 0.113, "PBEsol on the mesh": 0.111}, "spin_in_its_sphere_in_HSE06": {"s": 0.019, "p": 0.015}, "isotropic_a_MHz": {"HSE06": 1922, "DD-PBE0": 1901, "r²SCAN": 1861, "PBEsol": 1858, "PBEsol on the mesh": 1768}, "core's_part_of_a_in_HSE06_MHz": 10.3, "axial_b_MHz": {"HSE06": 52.5, "DD-PBE0": 50.3, "r²SCAN": 55.2, "PBEsol": 43.9, "PBEsol on the mesh": 47.2}, "principal_values_in_HSE06_MHz": [2027, 1872, 1867], "axis_of_b_in_HSE06": "0.62 -0.36 0.69"}, {"nucleus": "²⁹Si", "count": 2, "role": "the one with the most spin in HSE06", "place_Å": "2.13 0.78 1.05", "neighbours": "3 C at 1.82 to 1.84 Å", "spin_on_each_atom": {"HSE06": 0.227, "DD-PBE0": 0.22, "r²SCAN": 0.237, "PBEsol": 0.198, "PBEsol on the mesh": 0.198}, "spin_in_its_sphere_in_HSE06": {"s": 0.013, "p": 0.094, "d": 0.002}, "isotropic_a_MHz": {"HSE06": -96.7, "DD-PBE0": -90.8, "r²SCAN": -142, "PBEsol": -79.0, "PBEsol on the mesh": -77.5}, "axial_b_MHz": {"HSE06": -31.4, "DD-PBE0": -30.9, "r²SCAN": -32.8, "PBEsol": -28.4, "PBEsol on the mesh": -28.6}, "principal_values_in_HSE06_MHz": [-159, -65.8, -64.8], "axis_of_b_in_HSE06": "0.81 0.51 0.29"}, {"nucleus": "²⁹Si", "count": 1, "place_Å": "0.36 -0.21 3.45", "from_the_nearest_atom_with_the_most_spin_Å": 3.14, "neighbours": "4 C at 1.88 to 1.89 Å", "spin_on_each_atom": {"HSE06": 0.018, "DD-PBE0": 0.018, "r²SCAN": 0.017, "PBEsol": 0.018, "PBEsol on the mesh": 0.019}, "spin_in_its_sphere_in_HSE06": {"s": 0.011, "p": 0.002, "d": 0.001}, "isotropic_a_MHz": {"HSE06": -108, "DD-PBE0": -107, "r²SCAN": -106, "PBEsol": -104, "PBEsol on the mesh": -112}, "axial_b_MHz": {"HSE06": -1.19, "DD-PBE0": -1.2, "r²SCAN": -1.19, "PBEsol": -1.24, "PBEsol on the mesh": -1.06}, "principal_values_in_HSE06_MHz": [-110, -107, -107], "axis_of_b_in_HSE06": "-0.47 0.27 0.84"}, {"nucleus": "²⁹Si", "count": 2, "caution": "Some of these results are doubtful; see the notes after them.", "place_Å": "5.01 0.69 0.94", "from_the_nearest_atom_with_the_most_spin_Å": 2.88, "neighbours": "4 C at 1.87 to 1.91 Å", "spin_on_each_atom": {"HSE06": 0.016, "DD-PBE0": 0.016, "r²SCAN": 0.016, "PBEsol": 0.016, "PBEsol on the mesh": 0.015}, "spin_in_its_sphere_in_HSE06": {"s": 0.003, "p": 0.003, "d": 0.003}, "isotropic_a_MHz": {"HSE06": -29.3, "DD-PBE0": -29.4, "r²SCAN": -30.7, "PBEsol": -30.0, "PBEsol on the mesh": -18.5}, "axial_b_MHz": {"HSE06": -1.27, "DD-PBE0": -1.23, "r²SCAN": -1.37, "PBEsol": -1.07, "PBEsol on the mesh": -1.07}, "principal_values_in_HSE06_MHz": [-31.9, -28.5, -27.6], "axis_of_b_in_HSE06": "0.49 0.69 0.53", "notes_on_the_results": {"caution": ["Between the one k-point and the mesh, PBEsol differs by over a third in this shell's largest hyperfine coupling, so every method is rough there."]}}, {"nucleus": "²⁹Si", "count": 1, "place_Å": "3.45 -2.00 0.95", "from_the_nearest_atom_with_the_most_spin_Å": 3.08, "neighbours": "4 C at 1.87 to 1.89 Å", "spin_on_each_atom": {"HSE06": 0.01, "DD-PBE0": 0.01, "r²SCAN": 0.009, "PBEsol": 0.01, "PBEsol on the mesh": 0.01}, "spin_in_its_sphere_in_HSE06": {"s": 0.003, "p": 0.001, "d": 0.001}, "isotropic_a_MHz": {"HSE06": -25.4, "DD-PBE0": -25.2, "r²SCAN": -27.0, "PBEsol": -25.0}, "axial_b_MHz": {"HSE06": -0.71, "DD-PBE0": -0.67, "r²SCAN": -0.77, "PBEsol": -0.55, "PBEsol on the mesh": -0.69}, "principal_values_in_HSE06_MHz": [-26.8, -25.0, -24.4], "axis_of_b_in_HSE06": "0.66 -0.38 0.65"}, {"nucleus": "²⁹Si", "count": 1, "place_Å": "-1.39 0.80 0.96", "from_the_nearest_atom_with_the_most_spin_Å": 3.52, "neighbours": "3 C at 1.82 to 1.85 Å and 1 F at 1.87 Å", "spin_on_each_atom": {"HSE06": 0.036, "DD-PBE0": 0.038, "r²SCAN": 0.035, "PBEsol": 0.043, "PBEsol on the mesh": 0.038}, "spin_in_its_sphere_in_HSE06": {"s": 0.002, "p": 0.017}, "isotropic_a_MHz": {"PBEsol": -19.6, "PBEsol on the mesh": -11.8}, "axial_b_MHz": {"HSE06": -5.81, "DD-PBE0": -6.18, "r²SCAN": -5.52, "PBEsol": -6.92, "PBEsol on the mesh": -6.41}, "principal_values_in_HSE06_MHz": [-26.7, -9.33, -9.12], "axis_of_b_in_HSE06": "0.81 -0.47 -0.37"}, {"nucleus": "¹³C", "count": 2, "place_Å": "3.43 -5.53 0.30", "from_the_nearest_atom_with_the_most_spin_Å": 4.55, "neighbours": "4 Si at 1.87 to 1.89 Å", "spin_on_each_atom": {"HSE06": 0.009, "DD-PBE0": 0.009, "r²SCAN": 0.009, "PBEsol": 0.01, "PBEsol on the mesh": 0.012}, "spin_in_its_sphere_in_HSE06": {"s": 0.002, "p": 0.003}, "isotropic_a_MHz": {"PBEsol": 19.4, "PBEsol on the mesh": 13.1}, "core's_part_of_a_in_HSE06_MHz": -0.07, "axial_b_MHz": {"HSE06": 0.54, "DD-PBE0": 0.55, "r²SCAN": 0.56, "PBEsol": 0.58, "PBEsol on the mesh": 1.03}, "principal_values_in_HSE06_MHz": [18.3, 16.8, 16.6], "axis_of_b_in_HSE06": "0.69 -0.62 -0.36"}, {"nucleus": "²⁹Si", "count": 2, "place_Å": "-1.19 -4.67 0.94", "from_the_nearest_atom_with_the_most_spin_Å": 2.9, "neighbours": "4 C at 1.88 to 1.92 Å", "spin_on_each_atom": {"HSE06": 0.01, "DD-PBE0": 0.01, "r²SCAN": 0.009, "PBEsol": 0.011, "PBEsol on the mesh": 0.011}, "spin_in_its_sphere_in_HSE06": {"s": 0.002, "p": 0.001, "d": 0.002}, "isotropic_a_MHz": {"HSE06": -16.6, "DD-PBE0": -16.5, "r²SCAN": -17.5, "PBEsol on the mesh": -14.0}, "axial_b_MHz": {"HSE06": -0.77, "DD-PBE0": -0.75, "r²SCAN": -0.8, "PBEsol": -0.69, "PBEsol on the mesh": -0.73}, "principal_values_in_HSE06_MHz": [-18.1, -16.0, -15.6], "axis_of_b_in_HSE06": "-0.39 0.82 -0.42"}], "agreement_between_methods": {"about": "Each is against HSE06. The overlap is 1 − Σ|s − s′|/Σ(|s| + |s′|) over all atoms, and is 1 where their spins are the same. The counts and the mean are over the shells above that have a principal value of 5 MHz or more in HSE06, and the mean is of the changes' sizes, in the principal value whose axis lies nearest to that of HSE06's largest.", "DD-PBE0": {"overlap_of_the_atoms'_spins": 0.98, "shells_with_the_same_sign_of_a": "8 of 8", "same_strongest_shell": true, "mean_change_in_the_largest_principal_value_percent": 2}, "r²SCAN": {"overlap_of_the_atoms'_spins": 0.97, "shells_with_the_same_sign_of_a": "8 of 8", "same_strongest_shell": true, "mean_change_in_the_largest_principal_value_percent": 10}, "PBEsol": {"overlap_of_the_atoms'_spins": 0.93, "shells_with_the_same_sign_of_a": "8 of 8", "same_strongest_shell": true, "mean_change_in_the_largest_principal_value_percent": 8}}, "host_crystal": {"space_group": "P6_3mc", "primitive_cell_Å": ["3.0779 0.0000 0.0000", "-1.5390 2.6655 0.0000", "0.0000 0.0000 10.0772"], "supercell_matrix": [[0, 4, 0], [2, -1, -1], [-5, -2, 0]], "nearest_image_Å": 12.3}, "run_times": ["a rough start in PBEsol or PBEsol+U, an HSE06 relaxation, and the couplings in HSE06 and then in the three other methods, and in PBEsol on a mesh, in VASP (160 atoms): 3,456 s on 16 vCPUs (AMD EPYC)."]}